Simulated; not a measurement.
{"material": "amorphous Si₇₉P₂₁ oxide", "family": "silicate glasses and oxynitrides", "design": {"base": "Si", "second": "P", "second_percent": 21, "third": null, "third_percent": 0, "fourth": null, "fourth_percent": 0, "nitrogen": 0}, "nominal_atomic_percent": {"O": 67.79, "P": 6.76, "Si": 25.44}, "method": "One cell of this glass, which learned potentials quenched from the melt and DFT then relaxed. One cell's values scatter about the glass's. Springs kept the hot anions from pairing. So fast a quench leaves more disorder than a real glass has, and the composition may really crystallise or unmix. VASP then calculated the cells in r²SCAN+rVV10 at one k-point, without spin. A cell counts as relaxed if no force is over 0.15 eV/Å. A learned potential proposes how the ions follow a strain or a field, and directions in which it slides are pinned. That can leave one cell's modulus a fifth too high. The moduli are Voigt's averages, an upper bound. Neighbours are counted within 1.32 times the cation's usual distance to its three nearest anions, and their means are over the cations. The mean bond length averages each kind of bond's median. The formation energy is from the elements' crystals and molecules, whose runs had their own cutoff and k-meshes, with no correction. The electrons' responses are plain r²SCAN's. The spectrum is of independent electrons on a finer mesh, with the empty bands raised by HSE06's shift. Tauc's line is fitted where α is 30,000 to 200,000 per cm, and no gap is given where it ends well below the cells' lowest transitions. The index is at 633 nm, from ε∞ in a finite field, with that spectrum's dispersion.", "check_against_measurements": {"summary": "Against measurements on dense films and bulk glasses of oxides and oxynitrides, this method's mean error, and its root-mean-square error in a change, were: density 1% low and 5% (45 cases); Young's modulus 18% low and 21% (29 cases); index 1% high and 3% (34 cases); dielectric constant κ 3% low and 37% (76 cases); Tauc gap 13% low and 23% (31 cases, and 1 with no value). Over amorphous materials of all sorts, they were 1% high and 2% for 50 bond lengths, and 1% high and 13% for 53 coordination numbers. No formation energy or thermal conductivity was compared.", "properties": {"density": {"bar": "met", "least_change_taken_as_resolved": "12%"}, "Young's modulus": {"bar": "missed, with an error in a change of 21% (23% among films), against a bar of 11% and 64% for predicting no change", "least_change_taken_as_resolved": "26%"}, "refractive index": {"bar": "missed, with an error in a change of 4.1% among films, against a bar of 3.5% and 19% for predicting no change", "least_change_taken_as_resolved": "7%"}, "dielectric constant κ": {"bar": "missed, with an error in a change of 37% (45% among films), against a bar of 15% and 90% for predicting no change", "least_change_taken_as_resolved": "45%"}, "Tauc gap": {"bar": "missed, with an error in a change of 23%, against a bar of 9% and 39% for predicting no change", "least_change_taken_as_resolved": "26%"}, "mean bond length": {"bar": "missed, with an error in a change of 2.7% among films, against a bar of 2% and 22% for predicting no change", "least_change_taken_as_resolved": "4%"}, "mean coordination number": {"bar": "missed, with an error in a change of 13% (15% among films), against a bar of 10% and 69% for predicting no change", "least_change_taken_as_resolved": "17%"}}}, "atoms_in_the_cell": {"O": 67, "P": 6, "Si": 26}, "density_g_per_cm3": 2.503, "youngs_modulus_gpa": 78.375, "mean_coordination": 4.031, "mean_bond_length_angstrom": 1.612, "formation_energy_ev_per_atom": -2.802, "static_dielectric_constant": 4.386, "refractive_index": 1.519, "tauc_gap_ev": 7.87, "bulk_modulus_gpa": 52.701, "shear_modulus_gpa": 31.296, "electronic_dielectric_constant": 2.282, "hse06_gap_between_levels_at_gamma_ev": 6.417, "failures": [], "structure_from_the_learned_potential": {"cubic_cell_side_angstrom": 10.957, "positions_angstrom": {"O": [[9.428, 4.823, 3.339], [9.945, 5.428, 0.516], [7.332, 5.416, 7.889], [8.79, 7.752, 4.461], [2.18, 10.56, 1.98], [0.406, 7.373, 4.953], [6.725, 6.906, 2.901], [8.97, 3.443, 5.497], [7.598, 7.967, 7.87], [0.281, 6.575, 2.506], [5.072, 6.205, 8.724], [6.869, 1.203, 2.035], [10.925, 0.551, 1.308], [7.662, 9.744, 5.911], [2.615, 9.93, 4.437], [9.036, 9.974, 2.311], [5.377, 9.379, 9.716], [5.241, 2.697, 0.536], [5.066, 10.826, 0.833], [9.066, 7.726, 1.338], [9.365, 0.784, 5.644], [9.645, 9.68, 10.789], [2.212, 2.07, 1.193], [10.11, 2.618, 0.398], [9.764, 2.21, 7.702], [6.038, 3.961, 9.407], [4.407, 5.816, 2.11], [10.328, 9.071, 6.498], [3.084, 4.766, 8.778], [9.485, 10.609, 8.368], [2.532, 6.391, 3.737], [9.212, 1.439, 3.14], [8.971, 3.925, 9.54], [2.902, 3.867, 2.976], [7.453, 0.99, 7.369], [0.451, 7.506, 0.088], [3.342, 6.108, 6.707], [2.924, 3.612, 5.833], [1.019, 0.0, 7.704], [0.928, 4.349, 7.266], [6.997, 0.994, 4.653], [9.428, 6.569, 6.599], [0.61, 4.391, 9.723], [0.484, 2.434, 5.6], [3.52, 10.861, 8.45], [6.29, 5.434, 0.604], [1.623, 0.426, 10.246], [7.411, 3.308, 3.564], [7.292, 9.414, 0.68], [1.888, 6.775, 9.205], [2.052, 1.395, 3.71], [3.595, 8.101, 8.18], [0.781, 4.808, 4.643], [5.293, 4.31, 7.047], [8.294, 1.563, 9.819], [6.382, 7.567, 5.525], [5.27, 7.979, 0.976], [4.38, 1.665, 2.687], [0.276, 10.629, 3.69], [2.103, 2.31, 8.57], [7.531, 5.373, 4.894], [5.459, 9.517, 7.193], [9.515, 6.329, 9.106], [4.631, 5.069, 4.613], [2.427, 8.927, 10.473], [0.394, 8.694, 8.873], [7.676, 3.28, 0.526]], "P": [[8.812, 9.231, 0.93], [8.875, 2.789, 10.621], [5.903, 5.01, 8.284], [1.861, 10.77, 3.531], [1.378, 8.068, 9.927], [8.442, 4.275, 4.259]], "Si": [[10.115, 5.041, 9.922], [4.382, 9.466, 8.429], [6.712, 8.683, 6.674], [3.61, 5.271, 3.363], [6.238, 3.897, 0.092], [7.371, 6.943, 4.389], [4.017, 4.793, 6.083], [3.321, 6.458, 8.336], [2.108, 0.676, 8.724], [9.969, 7.759, 5.619], [5.368, 1.329, 1.466], [1.302, 3.823, 5.793], [9.936, 2.234, 6.087], [5.695, 9.403, 0.315], [5.728, 6.583, 1.65], [7.804, 0.369, 5.899], [0.942, 6.262, 3.937], [7.63, 1.703, 3.342], [1.717, 3.912, 8.636], [2.897, 2.306, 2.64], [8.769, 1.077, 8.337], [10.423, 6.805, 1.167], [10.113, 0.206, 2.618], [10.811, 9.837, 7.848], [8.491, 6.611, 7.899], [1.495, 0.644, 0.849]]}}, "structure_relaxed_by_dft": {"cubic_cell_side_angstrom": 10.966, "positions_angstrom": {"O": [[9.454, 4.839, 3.361], [9.93, 5.433, 0.524], [7.329, 5.425, 7.893], [8.799, 7.759, 4.465], [2.177, 10.567, 1.996], [0.407, 7.367, 4.959], [6.737, 6.911, 2.898], [8.982, 3.451, 5.5], [7.6, 7.98, 7.871], [0.279, 6.59, 2.507], [5.074, 6.201, 8.729], [6.879, 1.217, 2.037], [10.942, 0.551, 1.304], [7.662, 9.758, 5.909], [2.602, 9.944, 4.453], [9.038, 9.997, 2.297], [5.384, 9.395, 9.72], [5.242, 2.698, 0.538], [5.083, 10.834, 0.84], [9.077, 7.751, 1.335], [9.372, 0.788, 5.653], [9.669, 9.698, 10.799], [2.237, 2.06, 1.188], [10.093, 2.612, 0.416], [9.77, 2.21, 7.714], [6.045, 3.967, 9.409], [4.419, 5.819, 2.105], [10.334, 9.071, 6.508], [3.081, 4.77, 8.813], [9.488, 10.61, 8.378], [2.536, 6.405, 3.724], [9.227, 1.447, 3.147], [8.975, 3.92, 9.554], [2.913, 3.87, 2.977], [7.456, 0.989, 7.378], [0.436, 7.488, 0.067], [3.345, 6.096, 6.717], [2.933, 3.597, 5.845], [1.011, 0.002, 7.711], [0.937, 4.356, 7.278], [7.008, 1.009, 4.655], [9.428, 6.57, 6.602], [0.598, 4.395, 9.737], [0.487, 2.437, 5.615], [3.516, 10.864, 8.453], [6.297, 5.441, 0.596], [1.631, 0.411, 10.253], [7.436, 3.324, 3.562], [7.313, 9.421, 0.654], [1.875, 6.785, 9.192], [2.052, 1.396, 3.712], [3.602, 8.102, 8.202], [0.805, 4.812, 4.651], [5.299, 4.307, 7.055], [8.302, 1.562, 9.831], [6.39, 7.566, 5.53], [5.291, 7.988, 0.97], [4.391, 1.666, 2.698], [0.275, 10.642, 3.69], [2.094, 2.313, 8.583], [7.545, 5.377, 4.894], [5.454, 9.522, 7.191], [9.505, 6.332, 9.118], [4.633, 5.076, 4.613], [2.413, 8.912, 10.499], [0.395, 8.705, 8.886], [7.671, 3.279, 0.513]], "P": [[8.825, 9.25, 0.922], [8.873, 2.788, 10.633], [5.906, 5.012, 8.286], [1.857, 10.784, 3.543], [1.368, 8.062, 9.931], [8.461, 4.286, 4.267]], "Si": [[10.111, 5.046, 9.938], [4.386, 9.471, 8.433], [6.713, 8.695, 6.671], [3.615, 5.281, 3.357], [6.233, 3.903, 0.086], [7.377, 6.948, 4.388], [4.024, 4.784, 6.082], [3.319, 6.457, 8.345], [2.105, 0.677, 8.728], [9.981, 7.761, 5.622], [5.377, 1.332, 1.472], [1.312, 3.823, 5.804], [9.945, 2.24, 6.096], [5.708, 9.414, 0.31], [5.739, 6.591, 1.648], [7.808, 0.374, 5.902], [0.945, 6.264, 3.934], [7.644, 1.716, 3.342], [1.714, 3.915, 8.657], [2.905, 2.308, 2.646], [8.775, 1.073, 8.348], [10.425, 6.809, 1.168], [10.124, 0.216, 2.615], [10.816, 9.841, 7.856], [8.489, 6.62, 7.903], [1.506, 0.636, 0.848]]}}, "run_times": ["melt and quench on the learned potential PET-MAD-S 1.6, 6 runs (96 to 103 atoms): 3,487 to 7,822 s each on 4 vCPUs (AMD EPYC, Intel Xeon).", "r²SCAN+rVV10 relaxation in VASP, 6 runs (96 to 103 atoms): 222 to 400 s each on 16 vCPUs (AMD EPYC, Intel Xeon).", "r²SCAN response to a field in VASP, 4 runs (96 to 103 atoms): 679 to 1,513 s each on 16 vCPUs (AMD EPYC, Intel Xeon).", "r²SCAN+rVV10 force constants in VASP, 4 runs (96 to 103 atoms): 405 to 556 s each on 16 vCPUs (AMD EPYC, Intel Xeon).", "r²SCAN+rVV10 elastic constants in VASP, 6 runs (96 to 103 atoms): 560 to 1,078 s each on 16 vCPUs (AMD EPYC, Intel Xeon).", "HSE06 levels in VASP, 4 runs (96 to 103 atoms): 90 to 153 s each on 16 vCPUs (AMD EPYC).", "r²SCAN optical spectrum in VASP, 4 runs (96 to 103 atoms): 426 to 744 s each on 16 vCPUs (AMD EPYC, Intel Xeon).", "r²SCAN response to a field in VASP (again, by damped steps, as the Born charges had missed their sum rule), 2 runs (99 to 103 atoms): 1,338 to 1,549 s each on 16 vCPUs (AMD EPYC, Intel Xeon)."]}